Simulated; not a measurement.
{"formula": "Sc3Cu4Sn2Si2", "space_group": "Immm", "property": "plasma frequency and Fermi velocity", "method": {"name": "r²SCAN", "program": "The DFT code and BoltzTraP2 26.3.1", "known_error": "In our tests on 28 metals, its plasma frequencies missed the measured ones by 13% in the median and were mostly too high, most of all in the magnets Fe and FeSn, at 1.7 and 2.6 times the measured."}, "notes": ["BoltzTraP2 interpolated the bands from 454 irreducible k-points. The sums over the Fermi surface are at 300 K, without spin–orbit coupling. The plasma frequency is Drude's, unscreened. All electrons are taken to have one mean free path λ, which isn't calculated. Correlations that make electrons heavier are left out.", "The remaining notes are on the crystal's structure and ground state.", "r²SCAN puts grey tin, the reference for Sn, about 0.1 eV per atom too far below white tin, the metal (against the real difference in Mehl et al., arXiv:2010.07168). So a metal's formation energy can be about 0.1 eV too high for each Sn atom, as our fit to measured intermetallics also finds, with a wide scatter. That changes its energy above the hull only where elemental Sn is a competing phase."], "values": {"plasma_frequency_eV": 3.08, "rms_fermi_velocity_1e5_m_per_s": 5.73, "resistivity_times_mean_free_path_1e-16_ohm_m2": 31.2, "lowest_plasma_frequency_eV": 2.36, "highest_plasma_frequency_eV": 3.48, "resistivity_times_mean_free_path_along_best_axis_1e-16_ohm_m2": 26.1, "resistivity_times_mean_free_path_along_worst_axis_1e-16_ohm_m2": 50.3}, "structure": {"cell": {"a": 4.045, "b": 6.709, "c": 13.603}, "sites": [["Sc", "2a", 0, 0, 0], ["Sc", "4j", 0.5, 0, 0.3669], ["Cu", "8l", 0, 0.307, 0.3142], ["Sn", "4h", 0, 0.206, 0.5], ["Si", "4i", 0, 0, 0.2162]], "relaxed_in": "r²SCAN", "starting_structure": "a calculated one from the Open Quantum Materials Database"}, "ground_state": {"method": "r²SCAN", "program": "dft", "energy_above_hull_meV_per_atom": 60, "magnetic_order": "none"}, "notes_on_the_results": {"notes": ["The plasma frequency is 3.48 eV along a, 3.27 along b and 2.36 along c, with a root mean square of 3.08. On their own k-mesh, these sums have 0.19 states per eV and atom at the Fermi level.", "The resistivity times λ is 26.1 × 10⁻¹⁶ Ω m² along a, 26.4 along b and 50.3 along c, with a harmonic mean of 31.2."]}, "run_times": {"this_property": ["r²SCAN single point with band energies, 5 runs (11 atoms, 240 k-points): from 10 s (bands at 77 k-points) to 26 s (bands at 320 k-points) on 16 vCPUs (AMD EPYC), summing to 90 s.", "BoltzTraP2, band interpolation and Boltzmann transport, 3 runs (11 atoms, 4 bands): from 4 s (77 irreducible k-points) to 4 s (454 irreducible k-points) on 4 vCPUs (AMD EPYC), summing to 12 s.", "Together these used 25 vCPU-minutes."]}}